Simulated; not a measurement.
{"formula": "VBr4", "space_group": "P-42m", "property": "relaxed structure and formation energy", "method": {"name": "r²SCAN+U+rVV10 (U = 1 eV on V)", "program": "dft", "known_error": "On oxides and halides with a U in our tests, it missed measured formation enthalpies by 0.03 eV per atom and volumes by 2% on average. Its competing phases and elements may have used any of our builds. Put on one zero, their energies agreed within 0.13 meV per atom in nine of ten, but about one magnetic run in fifty ended in another state."}, "notes": ["A learned potential took the relaxation's first steps, and DFT finished it. No distortion of lower symmetry was looked for, except any that an order of spins or orbitals brings, so the crystal may be unstable against one.", "The hull is built from a list of measured and predicted phases of these elements, in the same method. Most of those were relaxed by a learned potential and then loosely by DFT, which in a few left the potential's cell as it was.", "The energies of the metals with a U, and of O₂, F₂ and Cl₂, each have a shift that is fitted to measured formation enthalpies.", "The formation energy is relative to V's fitted energy and solid Br₂.", "Its gap is called direct or indirect in the zone of the magnetic cell, which is twice as large as the crystal's primitive cell and folds its bands.", "In our tests on five chlorides and bromides, the gap in r²SCAN with a U was up to 1.5 eV too narrow.", "r²SCAN+U+rVV10 can choose the wrong magnetic order, or give one to a crystal that really has none.", "A U can give moments to a compound with one d electron that really has none, as it does the metal SrVO₃, and VO₂, whose ions really pair.", "With a U, an order of the d orbitals can distort a crystal far more than it really does."], "caution": "Some of these results are doubtful; see the notes after them.", "structure": {"cell": {"a": 5.487, "c": 5.563}, "sites": [["V", "1a", 0, 0, 0], ["Br", "4n", 0.2377, 0.2377, 0.2438]], "relaxed_in": "r²SCAN+U+rVV10 (U = 1 eV on V)", "before_relaxation": {"source": "a calculated one, made by putting other elements into a structure from the Materials Project or the Crystallography Open Database and relaxing it with the learned potential PET-OMat", "space_group": "P-43m", "cell": {"a": 6.163}, "sites": [["V", "1a", 0, 0, 0], ["Br", "4e", 0.2152, 0.2152, 0.2152]]}}, "values": {"formation_energy_eV_per_atom": -0.761, "energy_above_hull_meV_per_atom": 78, "band_gap_eV": 0.61, "gap_is_direct": true, "least_direct_gap_eV": 0.61, "density_g_per_cm3": 3.67, "volume_Å3_per_atom": 33.49, "magnetic_order": "antiferromagnetic", "kind_of_order_is_decided_in_this_method": true, "net_moment_μB_per_formula_unit": 0.0, "dimensions_of_bonding": 0, "is_polar": false, "nearest_neighbours_Å": {"V–Br": 2.29}, "neighbours": {"V": "4 Br at 2.29 Å [VBr₄ tetrahedron]", "Br": "1 V at 2.29 Å"}, "lowest_mixture_of_other_formulas": [{"formula": "VBr3", "space_group": "P-1", "share_of_atoms": 0.8, "formation_energy_eV_per_atom": -1.048, "structure_is_by_analogy": true}, {"formula": "Br2", "share_of_atoms": 0.2}], "energy_above_that_mixture_meV_per_atom": 78}, "notes_on_the_results": {"notes": ["The crystal's structure is within 0.1 Å of space group P-43m.", "The crystal's relaxation began in space group P-43m with 5 atoms in the primitive cell, and didn't keep that symmetry.", "The strongest bonds, judged by their lengths, form separate VBr₄ groups, and the shortest contact between those is Br–Br at 3.86 Å.", "Another structure of this formula, one built by analogy with a form of NbBr₄, in space group P2/m, lies 20 meV per atom below the crystal. That structure has a formation energy of −0.781 eV per atom and 27.7 Å³ per atom, and is listed with 5 atoms in its primitive cell. On its own mesh of k-points, that structure's gap is 0.5 eV in r²SCAN+U+rVV10 (a full calculation may find another magnetic order, and a gap that differs by about 1 eV).", "Occupations of the d shells' natural orbitals, out of 1 for each spin, with U = 1 eV on V: V, majority 0.99, 0.37 × 2, 0.32, 0.29 and minority 0.29 × 2, 0.26, 0.20, 0.14.", "The electrons with a U may settle in several states, and this is the lowest that a search found in this cell. The orbitals with a U have less symmetry than the starting structure, and the atoms were free to follow."]}, "run_times": {"relaxation_and_ground_state": ["r²SCAN+U+rVV10 single point, 5 runs (5 atoms, spin-polarised): from 17 s (108 k-points, light settings) to 35 s (128 k-points, light settings) on 4 vCPUs (Intel Xeon), summing to 2.2 min.", "r²SCAN+U+rVV10 search for the lowest filling of the orbitals, 3 runs (spin-polarised, light settings): from 34 s (10 atoms, 2×2×2 k-mesh) to 66 s (5 atoms, 3×3×3 k-mesh) on 4 vCPUs (Intel Xeon), summing to 2.3 min.", "r²SCAN+U+rVV10 single point, 16 runs: from 8 s (5 atoms, 108 k-points, light settings) to 44 s (10 atoms, 64 k-points, spin-polarised, light settings) on 4 vCPUs (Intel Xeon), summing to 6.0 min.", "r²SCAN+U+rVV10 relaxation, 3 runs (5 atoms, spin-polarised): from 18 s (108 k-points, 2 steps) to 37 s (108 k-points, 6 steps) on 4 vCPUs (Intel Xeon), summing to 85 s.", "r²SCAN+U+rVV10 relaxation, 2 runs (spin-polarised, 2 steps): 12 s (5 atoms, 250 k-points) and 13 s (10 atoms, 5×5×5 k-mesh) on 16 vCPUs (Intel Xeon).", "r²SCAN+U+rVV10 single point with band energies, 3 runs (10 atoms, 5×5×5 k-mesh, spin-polarised): from 12 s (bands at 11 k-points) to 18 s (bands at 60 k-points) on 16 vCPUs (Intel Xeon), summing to 43 s.", "Together these used 66 vCPU-minutes."]}}